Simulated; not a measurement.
{"film": "Cu", "face": "Cu(111)", "precursor": "Cu(acac)2", "co_reactants": ["O2", "NH3"], "abbreviations": {"Hacac": "acetylacetone (enol), C5H8O2", "acac": "acetylacetonate, C5H7O2"}, "about": "A calculated cycle of thermal atomic layer deposition (ALD), in growth on one face of the film itself, so it says nothing of nucleation on another material. Its values are calculated, and use a measurement only where they say so. The precursor and the process may never have been tried, and volatility wasn't calculated. * marks an adsorbed species, (g) a gas and (s) a solid. Formulas show which atoms are joined, and no multiple bonds.", "caveat": "In rev-vdW-DF2's tests of this slab with Cl, CO and an adatom, a finer k-mesh than the energies' moved an energy of adsorption by up to 0.02 eV (1.4%), a wider cell (where the site was the same) by 0.03 eV (2.2%), and more held layers by 0.04 eV (3.0%), where the percentages are of those energies' mean size.", "series": ["Thermal ALD on Cu(111) with O2 and then NH3, in which the metal's precursor changes", "Thermal ALD on Cu(111) from Cu(acac)2, in which the co-reactant changes", "Thermal ALD from Cu(acac)2 and O2 and then NH3, in which the film or its face changes"], "conditions": "Cu(acac)2 at 10 Pa for 2 s, then O2 at 100 Pa for 10 s, then NH3 at 100 Pa for 10 s, each followed by 5 s in vacuum.", "method": {"slab": "The slab was cut from the crystal at rev-vdW-DF2's lattice (a = 3.608 Å), and is 6.2 Å thick, with its lowest 50% of atoms held.", "dft": "Plane-wave PAW DFT in our DFT code. Each adsorbed fragment and each step was calculated alone on a slab about 11 to 14 Å wide. Learned potentials proposed poses and paths, and rev-vdW-DF2 gave the structures and the adsorbates' harmonic vibrations. r²SCAN+rVV10, optB88-vdW and RPBE are single points on those. optB88-vdW is close kin to rev-vdW-DF2, so their agreement shows little. RPBE has no dispersion, and can leave a molecule unbound on those structures, which acts as a false barrier to its landing, so its kinetics means little for bulky precursors.", "network": "The steps were listed by rule: the loss of each ligand, the scissions of small fragments, chosen transfers of H and of ligands, and the ways to volatile products. A step outside that list may be faster. A metal complex or silane that any of our cycles doses is taken only in the pose in which it lands, even where a step makes it on the face. Some have a form that is lower by 0.2 to about 2 eV, so such a step can be far too slow. A larger ligand breaks down only by the one or two routes that a rough search with the learned potential PET-MAD found easiest, and takes H in one order. That choice matters: for one Ru precursor, adding other cycles' carbon fragments cut the growth 7 to 600 times, and the precursor's own deposition thousands of times.", "rates": "Harmonic transition-state theory, on the adsorbates' own modes less a saddle's lowest, with those under 50 cm⁻¹ raised to that, and ideal gases with their full entropy. There's no tunnelling, and equivalent paths count once. Diffusion and a molecule's landing in its adsorbed state are assumed to have no barrier. An atom joins or leaves a solid, with no barrier, as a bare adatom. On a flat face a lone one usually lies well above the solid, so the last ligand may leave more easily at a real step or island. A metal atom can also do so with one of the face's O, as at a kink, and in a further run with one halogen. Either can give etching, which may or may not be real. Where DFT's layers of a compound film's own elements, or of Al or Zn, gather into islands, atoms also pass straight between those and the solids, which can speed etching as well as growth, though a step's values are a lone adatom's. Other atoms first have to leave theirs.", "simulation": "Our own mean-field rate equations, with 15 sites a nm² and nothing fitted to measurements, ran from the clean face for up to 100 cycles. Residues can go on building up for thousands, so even a growth that isn't marked as still changing may later fall, or stop. By-products never return, one with a metal, Si or B but no C or H leaves no faster than its vapour pressure in that functional allows (where it isn't also a reactant, and the calculated solids and 100 Pa of O2 can make it up; RPBE's is often many powers of ten above the others', and can give false etching), and the face keeps its structure. In a cycle, residues stay on top and block the face, and a solid that their chemical potentials favour is only noted. The precursor was also run by itself, on the steps that all its cycles on this face share, and once more with its metal's carbides, nitrides, oxides and phosphides free to grow and one atomic layer of the film within reach. Any carbon of its own can also become graphite, with no barrier, in a third such run, and in no other. In those three its own O, and its N except on a nitride, are crowded as its other fragments are. No other solid has a surface of its own, so the model can miss the growth of an oxide that ends a real window. The cycles ended sooner only where they repeated exactly, or were very slow to integrate. Any others are marked as still changing if their deposit varied by over 5% plus 0.005 atoms a nm² in the last 30, unless they swing. A swing's mean can depend on the time steps. Bare foreign adatoms that are under 1e-20 a site name no solid, unless the face also holds islands of them, or bare carbon chains.", "crowding": "A fragment's binding weakens as in DFT's layers of it, or of one with the same two or more atoms other than H, and steeply beyond the densest, which a small cell can make too sharp for a large ligand. Any other, and NH3, is raised by the layer's spreading pressure times its van der Waals footprint, and if it's volatile by at most its binding. Any attraction in DFT's layers is left out, unless single atoms gather into islands. A gas with a calculated vapour pressure counts as volatile above 1e-4 Pa, a sharp switch that can itself start or stop the growth. Only this cycle's own layers lend their curves, so another cycle on this face may crowd the same fragment differently. A molecule that may lie on top of the layer takes almost no room, so one that evaporates slowly can pile up past a layer. A metal complex's saddle is raised as its reactants are, and any other by the mean of its two sides. There are no hydrogen bonds between unlike species, so NH3 and H2O are hindered too much. In 5678 of our rev-vdW-DF2 calculations of a fragment or a saddle in a layer of another, made after this rule was chosen, the mean rise was 0.52 eV, and 0.80 eV by this rule, whose mean error was 0.50 eV (77% of the rises' mean size). 40% of those layers were of O, CO, Cl or F, and 75% on pure metals. A full layer can jam, since a step's products need their whole size in it, which can give a false lack of growth. Growth can be very sensitive to those sizes: making one residue 7% smaller cut one cycle's a hundredfold, and giving fragments that differ only in H their own sizes, in place of one, moved some onsets by over 200 K, in several functionals alike. The model also assumes that H crowds only H, that bare metal atoms crowd only each other, that a co-reactant's own O, N, halogen, Si, B, Al or Zn species crowd only each other (but for O beside a halide or oxide precursor), and that all the rest crowd each other. In DFT's layers those groups do crowd each other. The assumption stands in for a real layer's defects and for reactions on top of it, so the groups' amounts can add up to more than a real face holds. One further run has a single group. Where a layer was calculated in two cells, and its lone fragment binds more strongly in the wider one than in the narrower, that gain is left out, as is any smaller repulsion."}, "checks_against_measurements": ["This model missed our pass mark against published processes (70% of each outcome right, and temperatures within 50 K, better than guessing their median and 75% in order). So did an earlier version, whose cases guided its changes. It ran at its own doses, on flat faces, and is fitted to no case, but wasn't built blind to any. Growth counted, self-limited or not, at any temperature that the paper tried, unless one foreign solid stayed favoured. The figures are rev-vdW-DF2's. Its new cases are too few for a pass. Of 6 processes that grew the metal, it grew it in 3, but all of those are just old cases with one more dose. In 6 that grew an oxide or a nitride, it grew no metal, but nothing else either. For 7 precursors, its temperatures of decomposition were a mean 219 K from the published ones (42% of the absolute temperature; +162 K with its sign), or 120 K (23%; +40 K) if their carbon can become graphite, against 85 K for guessing their median. Many of the published ones are only upper bounds, and one is disputed. On the old cases, which are no test of the changes, it grew the metal in 19 of the 24 that did (RPBE in 4, and rev-vdW-DF2 in 2 if every adsorbate crowds every other), and wrongly in 3 of the 11 that didn't. It was off by 78 K (16%; +58 K) in 18 lowest reported temperatures of growth, against 47 K for guessing, and by 267 K (50%; +255 K) in 8 of decomposition, or 126 K (24%; +37 K) with graphite, against 86 K. Temperatures outside 50 to 650 °C count as those ends, and without graphite 9 of the 15 precursors didn't decompose below 650 °C. Most of the processes that grew the metal burn the ligands of Ru, Rh or Ir, and none confirms the model's growth from a chloride, or of a silicide or an aluminide.", "The model also missed our pass mark on published processes for Co, Cu, Ni, Pt, W and four nitrides, with no silicide or aluminide among them. They were listed beforehand, but the model was then changed after runs on closely related cycles, and a few weren't calculated. In rev-vdW-DF2 it grew the metal in 13 of 15 that did (7 if every adsorbate crowds every other, and 4 in RPBE), though two of those were only a Cu precursor's own decomposition. The count stayed at 13 until more of nitrogen's steps were added, which made it 14, but that came after these results had been seen, so the gain is no test. It grew the metal in just 2 of 12 more that had been set aside as poorer tests. It grew a conducting nitride in 2 of 10 that did, and only from 450 °C. Of 28 that gave an oxide, another nitride or nothing, it wrongly grew the conductor in 11 (4 with that crowding), and nothing in 14. With O₂ or O₃ as the only co-reactant, all 12 processes of Co, Cu, Ni and W really gave oxides, but it gave the metal in 7. It was off by a mean 122 K (23% of the absolute temperature; +89 K with its sign) in 11 lowest reported temperatures of growth, most of all on the nitrides, against 79 K for guessing their median. In 11 temperatures of decomposition, many only bounds and none on Cu or Ni, it was off by 264 K (51%; +264 K), or 135 K (26%; +84 K) with graphite, against 66 K. Those figures count as 650 °C the 2 that didn't grow below that, and the 7 that didn't decompose (1 with graphite).", "Against the tabulated enthalpies of 26 whole reactions of 12 precursors (halides, carbonyls and RuO₄), for each molecule of precursor, the mean absolute error was 1.57 eV (47% of the mean size) in rev-vdW-DF2, 1.59 (47%) in r²SCAN+rVV10, 1.94 (57%) in optB88-vdW and 1.76 (52%) in RPBE. Every one was too far uphill in every method, so the methods' spread doesn't show this error. VASP repeated three of them in all but RPBE, and was a further 0.05 to 0.36 eV uphill (2% to 13% of the error). In rev-vdW-DF2, 93 differences between them of over 0.3 eV (5.1 on average) were 15% off, and 95% had the right sign. So rev-vdW-DF2 missed our pass mark (0.5 eV and 15%). For 3 that burn two precursors' ligands, the mean absolute error was 5.53 eV (8.9% of the mean size) in rev-vdW-DF2, 4.46 (7.1%) in r²SCAN+rVV10, 5.67 (9.1%) in optB88-vdW and 4.88 (7.8%) in RPBE. So rev-vdW-DF2 missed our pass mark (the same).", "Against 15 barriers of small molecules on Ru, Rh, Ir and NiAl, derived from measurements (three are those of functionals that match molecular beams, one of them RPBE), the mean absolute error was 0.41 eV (46% of the mean size) in rev-vdW-DF2, 0.50 (55%) in r²SCAN+rVV10, 0.35 (39%) in optB88-vdW and 0.16 (18%) in RPBE. On average rev-vdW-DF2 put the 7 from the gas 0.56 eV (77%) too low, the 5 splittings on the surface 0.29 eV (31%) too low and the 3 recombinations 0.28 eV (22%) too high. In rev-vdW-DF2, 29 differences between them of over 0.2 eV (0.87 on average) were 58% off, and 86% had the right sign. So rev-vdW-DF2 missed our pass mark (0.2 eV and 25%, with differences under 50% off and 85% right in sign). RPBE met it. Trends between faces are barely tested. No measured case had a halogen, a precursor or a large ligand, or was on Mo or a silicide.", "Against 9 binding energies of H, O and small molecules on Ru, Rh and Ir, derived from measurements, the mean absolute error was 0.33 eV (29% of the mean size) in rev-vdW-DF2, 0.49 (43%) in r²SCAN+rVV10, 0.33 (29%) in optB88-vdW and 0.29 (25%) in RPBE. In rev-vdW-DF2, all of them were too strong. RPBE's error is mostly that of NH₃ and two alkanes, which it binds too weakly or not at all. In rev-vdW-DF2, 7 differences between them of over 0.2 eV (0.61 on average) were 25% off, and 100% had the right sign. So rev-vdW-DF2 missed our pass mark (0.2 eV and 25%, with differences under 50% off and 85% right in sign). Trends between faces are barely tested. No measured case had a halogen, a precursor or a large ligand, or was on Mo or a compound."], "this_network": {"fragments": 95, "steps": {"with a saddle": 178, "with no saddle on their lowest proposed path": 1, "with an estimated top": 1}, "layers": 17}, "how_steps_are_given": "Each functional's list is the reaction energy and the barrier (electronic, in eV), and log10 of the rate constant per second at 200, 300 and 400 °C. All are for the bare face, and count from reactants that lie apart, so crowding changes them. A rate is the constant times each reactant's coverage, and a landing's is for one site at its dose's pressure. The bonds and the prefactor are rev-vdW-DF2's, and the prefactor goes with the electronic barrier at 300 °C. The lists of fastest steps rank only scissions, chosen transfers and desorption, and not additions or most other reverse steps, which may be faster.", "cycle": {"simulation": "rev-vdW-DF2's at 250 °C", "outcome": "growth; the deposit rises steeply with a longer dose of Cu(acac)2, to several layers", "its last cycle's balance for each Cu atom, to two figures, without traces but with side reactions, which an endless supply of gas can make huge": "Cu(acac)2(g) + 34 O2(g) + 50 NH3(g) → Cu(s) + 2 CH2CO(g) + 3.4 CO2(g) + 19 NHNH(g) + 0.096 HCN(g) + 2.4 CO(g) + 5.5 N2(g) + 61 H2O(g)", "route": "One closed route along that cycle's net flows, for one unit of Cu. Others run beside it, so its net reaction needn't be the balance. On balance this route takes up no NH3.", "net": {"reaction": "Cu(acac)2(g) + 13/2 O2(g) → Cu(s) + 2 CH2CO(g) + 4 CO2(g) + 2 CO(g) + 5 H2O(g)", "electronic energy, and free energy at 200, 300 and 400 °C with each gas at 1 bar, in eV": {"rev-vdW-DF2": [-22.23, -26.44, -27.26, -28.08], "r²SCAN+rVV10": [-21.35, -25.56, -26.38, -27.2], "optB88-vdW": [-22.21, -26.42, -27.24, -28.06], "RPBE": [-22.69, -26.89, -27.72, -28.54]}, "agreement": "The functionals agree on the sign at 300 °C, where they differ by up to 1.34 eV, or 5% of its mean size.", "by_other_methods": {"about": "Enthalpy at 298 K, partly from measurement. The gases and the solid's free atoms are in each method, in Gaussians, with rev-vdW-DF2's vibrations. The atoms condense by their elements' measured enthalpies of sublimation (CRC Handbook, 2000), and a compound forms from its elements in rev-vdW-DF2. It has no spin–orbit coupling, whose lowering of a heavy atom would put deposition further downhill. No rate or simulation uses it. Against the tabulated enthalpies of 12 reductions of gaseous halides and oxides by H₂, the mean absolute error was 0.46 eV (20% of the mean size) in ωB97M-V, 0.55 (23%) in ωB97M(2) and 0.35 (15%) in CCSD(T). So ωB97M-V missed our pass mark (0.5 eV and 15%). On the 26 reactions by which the slabs' methods were checked, the mean absolute error was 0.72 eV (21% of the mean size) in ωB97M-V, 0.85 (25%) in ωB97M(2) and 0.32 (9.4%) in CCSD(T). On the 3 that burn ligands, the mean absolute error was 1.68 eV (2.7% of the mean size) in ωB97M-V, 1.68 (2.7%) in ωB97M(2) and 0.32 (2.1%) in CCSD(T) (on the 1 that gave a value). No scored case had Rh or Ir.", "enthalpy_at_25_°C_eV": {"ωB97M-V": -24.27, "ωB97M(2)": -24.52}}}, "doses": [{"dose": "Cu(acac)2", "sum": "Cu(acac)2(g) + 5 NH* → Cu(s) + 2 CH2CO(g) + 2 CO(g) + 5 NH3(g) + 2 C2*", "steps": [{"step": "Cu(acac)2(g) → Cu(acac)2*", "rev-vdW-DF2": [-1.55, 0.0, 3.7, 3.7, 3.6], "r²SCAN+rVV10": [-2.0, 0.0, 3.7, 3.7, 3.6], "optB88-vdW": [-1.8, 0.0, 3.7, 3.7, 3.6], "RPBE": [0.94, 0.94, -11.4, -9.6, -8.2]}, {"step": "Cu(acac)2* → Cu(acac)* + acac*", "rev-vdW-DF2": [-0.04, 0.1, 11.4, 11.6, 11.7], "r²SCAN+rVV10": [-0.05, 0.1, 11.4, 11.6, 11.8], "optB88-vdW": [0.02, 0.11, 11.3, 11.5, 11.7], "RPBE": [-0.54, 0.0, 13.0, 13.1, 13.1], "bonds_at_the_saddle": "Cu–O 2.41 Å", "log10_prefactor": 12.5}, {"step": "Cu(acac)* → Cu* + acac*", "rev-vdW-DF2": [0.57, 0.67, 5.7, 7.0, 7.8], "r²SCAN+rVV10": [0.52, 0.65, 5.9, 7.1, 7.9], "optB88-vdW": [0.53, 0.62, 6.3, 7.4, 8.2], "RPBE": [0.96, 1.08, 1.3, 3.3, 4.7], "bonds_at_the_saddle": "Cu–O 2.54 Å", "log10_prefactor": 12.8}, {"step": "Cu* → Cu(s)", "reaction_energy_eV": {"rev-vdW-DF2": -0.81, "r²SCAN+rVV10": -0.97, "optB88-vdW": -0.76, "RPBE": -0.7}}, {"step": "CH3C(O)CHC(CH2)O* → CH3C(CH)O* + CH2CO*", "times": "2", "rev-vdW-DF2": [1.32, 1.32, 0.9, 3.3, 5.0], "r²SCAN+rVV10": [1.51, 1.53, -1.4, 1.4, 3.3], "optB88-vdW": [1.31, 1.31, 1.2, 3.5, 5.2], "RPBE": [0.72, 0.98, 4.5, 6.2, 7.5], "bonds_at_the_saddle": "C–C 2.54 Å", "log10_prefactor": 14.9}, {"step": "CH3C(CH)O* → CH3C(C)O* + H*", "times": "2", "rev-vdW-DF2": [0.83, 1.45, -0.7, 1.8, 3.5], "r²SCAN+rVV10": [0.8, 1.48, -1.0, 1.5, 3.3], "optB88-vdW": [0.87, 1.5, -1.2, 1.3, 3.1], "RPBE": [0.86, 1.53, -1.5, 1.1, 2.9], "bonds_at_the_saddle": "C–H 1.86 Å", "log10_prefactor": 14.5}, {"step": "CH3C(C)O* → CH3CC* + O*", "times": "2", "rev-vdW-DF2": [0.29, 1.14, 0.8, 2.9, 4.3], "r²SCAN+rVV10": [0.09, 1.06, 1.7, 3.6, 5.0], "optB88-vdW": [0.25, 1.13, 1.0, 3.0, 4.5], "RPBE": [0.43, 1.39, -1.8, 0.7, 2.5], "bonds_at_the_saddle": "C–O 1.89 Å", "log10_prefactor": 12.9}, {"step": "CH2CO* → CH2CO(g)", "times": "2", "rev-vdW-DF2": [0.39, 0.39, 12.1, 12.6, 13.0], "r²SCAN+rVV10": [0.55, 0.55, 10.4, 11.2, 11.8], "optB88-vdW": [0.42, 0.42, 11.7, 12.3, 12.7], "RPBE": [-0.16, 0.0, 13.0, 13.1, 13.1], "log10_prefactor": 16.0}, {"step": "acac* + O* → CH3C(O)CHC(CH2)O* + OH*", "times": "2", "rev-vdW-DF2": [-0.13, 0.46, 8.0, 8.6, 9.1], "r²SCAN+rVV10": [-0.33, 0.42, 8.5, 9.0, 9.4], "optB88-vdW": [-0.01, 0.51, 7.5, 8.2, 8.7], "RPBE": [0.37, 0.72, 5.2, 6.3, 7.1], "bonds_at_the_saddle": "C–H 1.44 Å, H–O 1.20 Å", "log10_prefactor": 12.7}, {"step": "CH3CC* + O* → CH2CC* + OH*", "times": "2", "rev-vdW-DF2": [0.11, 0.53, 7.7, 8.5, 9.0], "r²SCAN+rVV10": [-0.05, 0.58, 7.2, 8.0, 8.6], "optB88-vdW": [0.18, 0.57, 7.3, 8.1, 8.7], "RPBE": [0.39, 0.64, 6.6, 7.5, 8.2], "bonds_at_the_saddle": "C–H 1.46 Å, H–O 1.18 Å", "log10_prefactor": 13.1}, {"step": "CH2CC* + O* → CCCH2O*", "times": "2", "rev-vdW-DF2": [-0.21, 0.59, 7.1, 8.2, 9.0], "r²SCAN+rVV10": [-0.05, 0.86, 4.2, 5.8, 7.0], "optB88-vdW": [-0.23, 0.53, 7.7, 8.7, 9.4], "RPBE": [-0.28, 0.51, 7.9, 8.9, 9.5], "bonds_at_the_saddle": "C–O 2.12 Å", "log10_prefactor": 13.4}, {"step": "CCCH2O* → CCCHO* + H*", "times": "2", "rev-vdW-DF2": [0.23, 1.06, 3.5, 5.2, 6.5], "r²SCAN+rVV10": [0.25, 1.07, 3.4, 5.2, 6.4], "optB88-vdW": [0.25, 1.15, 2.6, 4.4, 5.8], "RPBE": [0.12, 1.1, 3.1, 4.9, 6.2], "bonds_at_the_saddle": "C–H 1.63 Å", "log10_prefactor": 14.6}, {"step": "CCCHO* → CCCO* + H*", "times": "2", "rev-vdW-DF2": [0.25, 1.12, 2.8, 4.6, 5.9], "r²SCAN+rVV10": [0.38, 1.25, 1.5, 3.5, 5.0], "optB88-vdW": [0.29, 1.17, 2.4, 4.3, 5.6], "RPBE": [-0.09, 1.02, 3.9, 5.6, 6.7], "bonds_at_the_saddle": "C–H 1.69 Å", "log10_prefactor": 14.5}, {"step": "CCCO* → C2* + CO*", "times": "2", "rev-vdW-DF2": [0.08, 1.01, 2.4, 4.1, 5.4], "r²SCAN+rVV10": [-0.35, 0.74, 5.2, 6.5, 7.4], "optB88-vdW": [0.14, 1.06, 1.8, 3.7, 5.0], "RPBE": [0.49, 1.39, -1.6, 0.8, 2.6], "bonds_at_the_saddle": "C–C 1.80 Å", "log10_prefactor": 13.0}, {"step": "CO* → CO(g)", "times": "2", "rev-vdW-DF2": [0.93, 0.93, 6.4, 7.9, 9.0], "r²SCAN+rVV10": [1.14, 1.14, 4.1, 6.1, 7.4], "optB88-vdW": [0.86, 0.86, 7.1, 8.5, 9.5], "RPBE": [0.47, 0.47, 11.2, 11.9, 12.4], "log10_prefactor": 16.1}, {"step": "NH* + H* → NH2*", "times": "6", "rev-vdW-DF2": [-0.41, 1.02, 2.9, 4.8, 6.1], "r²SCAN+rVV10": [-0.29, 1.12, 1.8, 3.8, 5.3], "optB88-vdW": [-0.45, 1.05, 2.6, 4.5, 5.9], "RPBE": [-0.52, 1.05, 2.6, 4.5, 5.9], "bonds_at_the_saddle": "N–H 1.62 Å", "log10_prefactor": 13.7}, {"step": "2 NH2* → NH3* + NH*", "rev-vdW-DF2": [-0.13, 0.62, 7.8, 8.7, 9.4], "r²SCAN+rVV10": [-0.07, 0.71, 6.9, 8.0, 8.7], "optB88-vdW": [-0.12, 0.64, 7.6, 8.5, 9.2], "RPBE": [-0.19, 0.61, 7.9, 8.8, 9.5], "bonds_at_the_saddle": "N–H 1.21 Å, N–H 1.40 Å", "log10_prefactor": 14.2}, {"step": "NH2* + OH* → NH3* + O*", "times": "4", "rev-vdW-DF2": [0.02, 0.54, 8.4, 9.4, 10.1], "r²SCAN+rVV10": [0.14, 0.63, 7.5, 8.6, 9.4], "optB88-vdW": [0.01, 0.51, 8.7, 9.6, 10.3], "RPBE": [-0.13, 0.42, 9.7, 10.4, 10.9], "bonds_at_the_saddle": "N–H 2.49 Å, H–O 0.98 Å", "log10_prefactor": 14.1}, {"step": "NH3* → NH3(g)", "times": "5", "rev-vdW-DF2": [0.68, 0.68, 8.7, 9.7, 10.4], "r²SCAN+rVV10": [0.82, 0.82, 7.1, 8.4, 9.3], "optB88-vdW": [0.68, 0.68, 8.6, 9.6, 10.3], "RPBE": [0.22, 0.22, 13.0, 13.1, 13.1], "log10_prefactor": 15.6}]}, {"dose": "O2", "sum": "13/2 O2(g) + 2 C2* → 4 CO2(g) + 5 O*", "steps": [{"step": "O2(g) → O2*", "times": "13/2", "rev-vdW-DF2": [-0.99, 0.0, 5.2, 5.1, 5.1], "r²SCAN+rVV10": [-1.16, 0.0, 5.2, 5.1, 5.1], "optB88-vdW": [-1.06, 0.0, 5.2, 5.1, 5.1], "RPBE": [-0.18, 0.0, 3.2, 3.0, 2.9]}, {"step": "O2* → 2 O*", "times": "13/2", "rev-vdW-DF2": [-2.51, 0.09, 12.3, 12.4, 12.5], "r²SCAN+rVV10": [-2.81, 0.12, 12.0, 12.2, 12.4], "optB88-vdW": [-2.51, 0.08, 12.4, 12.6, 12.6], "RPBE": [-2.35, 0.13, 11.9, 12.1, 12.3], "bonds_at_the_saddle": "O–O 1.74 Å", "log10_prefactor": 13.3}, {"step": "C2* + O* → CCO*", "times": "2", "rev-vdW-DF2": [-1.55, 1.54, -3.0, -0.2, 1.8], "r²SCAN+rVV10": [-1.17, 1.84, -6.2, -2.8, -0.4], "optB88-vdW": [-1.55, 1.54, -3.0, -0.2, 1.8], "RPBE": [-2.01, 1.5, -2.5, 0.2, 2.2], "bonds_at_the_saddle": "C–O 1.82 Å", "log10_prefactor": 13.4}, {"step": "CCO* + O* → CC(O)O*", "times": "2", "rev-vdW-DF2": [0.86, 1.18, 0.2, 2.4, 3.9], "r²SCAN+rVV10": [1.08, 1.3, -1.1, 1.3, 3.0], "optB88-vdW": [0.9, 1.21, -0.1, 2.1, 3.6], "RPBE": [0.78, 1.28, -0.9, 1.5, 3.1], "bonds_at_the_saddle": "C–O 1.79 Å", "log10_prefactor": 12.8}, {"step": "CC(O)O* → CO2* + C*", "times": "2", "rev-vdW-DF2": [0.43, 0.76, 5.6, 7.0, 8.0], "r²SCAN+rVV10": [0.47, 0.78, 5.4, 6.9, 7.9], "optB88-vdW": [0.41, 0.75, 5.7, 7.1, 8.1], "RPBE": [0.1, 0.69, 6.3, 7.6, 8.5], "bonds_at_the_saddle": "C–C 2.13 Å", "log10_prefactor": 13.7}, {"step": "C* + O* → CO*", "times": "2", "rev-vdW-DF2": [-2.74, 0.99, 3.0, 4.8, 6.1], "r²SCAN+rVV10": [-2.49, 1.15, 1.2, 3.3, 4.8], "optB88-vdW": [-2.74, 0.99, 3.0, 4.8, 6.1], "RPBE": [-3.07, 0.97, 3.2, 5.0, 6.2], "bonds_at_the_saddle": "C–O 2.02 Å", "log10_prefactor": 13.5}, {"step": "CO* + O* → CO2*", "times": "2", "rev-vdW-DF2": [-0.66, 0.68, 6.0, 7.2, 8.1], "r²SCAN+rVV10": [-0.32, 0.81, 4.6, 6.1, 7.1], "optB88-vdW": [-0.69, 0.65, 6.3, 7.5, 8.3], "RPBE": [-1.24, 0.62, 6.6, 7.7, 8.6], "bonds_at_the_saddle": "C–O 1.73 Å", "log10_prefactor": 13.2}, {"step": "CO2* → CO2(g)", "times": "4", "rev-vdW-DF2": [0.14, 0.14, 12.6, 12.7, 12.8], "r²SCAN+rVV10": [0.21, 0.21, 11.9, 12.1, 12.2], "optB88-vdW": [0.19, 0.19, 12.1, 12.3, 12.4], "RPBE": [-0.08, 0.0, 13.0, 13.1, 13.1], "log10_prefactor": 14.0}]}, {"dose": "NH3", "sum": "5 NH3(g) + 5 O* → 5 H2O(g) + 5 NH*", "steps": [{"step": "NH3(g) → NH3*", "times": "5", "rev-vdW-DF2": [-0.68, 0.0, 5.3, 5.2, 5.2], "r²SCAN+rVV10": [-0.82, 0.0, 5.3, 5.2, 5.2], "optB88-vdW": [-0.68, 0.0, 5.3, 5.2, 5.2], "RPBE": [-0.22, 0.0, 4.7, 4.6, 4.5]}, {"step": "NH3* + O* → NH2* + OH*", "times": "5", "rev-vdW-DF2": [-0.02, 0.52, 8.2, 9.1, 9.7], "r²SCAN+rVV10": [-0.14, 0.48, 8.6, 9.3, 9.9], "optB88-vdW": [-0.01, 0.5, 8.4, 9.2, 9.8], "RPBE": [0.13, 0.55, 7.8, 8.7, 9.4], "bonds_at_the_saddle": "N–H 2.49 Å, H–O 0.98 Å", "log10_prefactor": 13.6}, {"step": "NH2* + O* → NH* + OH*", "times": "5", "rev-vdW-DF2": [-0.15, 0.73, 6.7, 7.8, 8.5], "r²SCAN+rVV10": [-0.21, 0.75, 6.5, 7.6, 8.4], "optB88-vdW": [-0.13, 0.78, 6.1, 7.3, 8.2], "RPBE": [-0.05, 0.82, 5.8, 7.0, 7.9], "bonds_at_the_saddle": "N–H 1.33 Å, H–O 1.22 Å", "log10_prefactor": 14.2}, {"step": "2 OH* → H2O* + O*", "times": "5", "rev-vdW-DF2": [0.55, 0.55, 8.4, 9.3, 9.9], "r²SCAN+rVV10": [0.78, 0.78, 5.9, 7.5, 8.5], "optB88-vdW": [0.56, 0.56, 8.3, 9.3, 9.8], "RPBE": [0.26, 0.34, 10.2, 10.7, 11.0], "bonds_at_the_saddle": "O–H 1.38 Å, H–O 1.11 Å", "log10_prefactor": 14.2}, {"step": "H2O* → H2O(g)", "times": "5", "rev-vdW-DF2": [0.31, 0.31, 11.7, 12.1, 12.3], "r²SCAN+rVV10": [0.44, 0.44, 10.2, 10.8, 11.3], "optB88-vdW": [0.32, 0.32, 11.5, 11.9, 12.2], "RPBE": [-0.04, 0.0, 13.0, 13.1, 13.1], "log10_prefactor": 14.8}]}]}, "competing_reactions": {"fastest_steps_of_each_reactant_and_ligand": {"Cu(acac)2*": [{"step": "Cu(acac)2* → Cu(acac)* + acac*", "values": "as above"}, {"step": "Cu(acac)2* + O* → Cu(CH3C(O)CHC(CH2)O)(acac)* + OH*", "rev-vdW-DF2": [-0.4, 0.4, 9.1, 9.6, 10.0], "r²SCAN+rVV10": [-0.64, 0.38, 9.3, 9.7, 10.1], "optB88-vdW": [-0.31, 0.46, 8.5, 9.1, 9.5], "RPBE": [0.02, 0.58, 7.3, 8.1, 8.7], "bonds_at_the_saddle": "C–H 1.43 Å, H–O 1.19 Å", "log10_prefactor": 13.1}, {"step": "Cu(acac)2* + H* → Cu(acac)* + Hacac*", "note": "Its top is the highest of several saddles.", "rev-vdW-DF2": [-0.14, 0.66, 5.8, 7.0, 7.9], "r²SCAN+rVV10": [0.23, 0.85, 3.8, 5.3, 6.4], "optB88-vdW": [-0.08, 0.69, 5.5, 6.7, 7.6], "RPBE": [-0.96, 0.73, 5.1, 6.4, 7.4], "bonds_at_the_saddle": "Cu–O 2.03 Å, O–H 1.48 Å", "log10_prefactor": 12.8}, {"step": "Cu(acac)2* → Cu(acac)2(g)", "rev-vdW-DF2": [1.55, 1.55, 1.6, 4.4, 6.4], "r²SCAN+rVV10": [2.0, 2.0, -3.2, 0.4, 2.9], "optB88-vdW": [1.8, 1.8, -1.0, 2.2, 4.5], "RPBE": [-0.94, 0.0, 13.0, 13.1, 13.1], "log10_prefactor": 18.0}], "O2*": [{"step": "O2* → 2 O*", "values": "as above"}, {"step": "O2* → O2(g)", "rev-vdW-DF2": [0.99, 0.99, 6.3, 8.0, 9.2], "r²SCAN+rVV10": [1.16, 1.16, 4.5, 6.6, 8.0], "optB88-vdW": [1.06, 1.06, 5.6, 7.4, 8.7], "RPBE": [0.18, 0.18, 13.0, 13.1, 13.1], "log10_prefactor": 16.8}], "NH3*": [{"step": "NH3* → NH3(g)", "values": "as above"}, {"step": "NH3* + N* → NH2* + NH*", "rev-vdW-DF2": [-0.7, 0.43, 8.9, 9.4, 9.7], "r²SCAN+rVV10": [-0.82, 0.46, 8.5, 9.1, 9.5], "optB88-vdW": [-0.7, 0.44, 8.8, 9.3, 9.7], "RPBE": [-0.56, 0.49, 8.2, 8.8, 9.3], "bonds_at_the_saddle": "N–H 1.20 Å, N–H 1.45 Å", "log10_prefactor": 13.2}, {"step": "NH3* + O* → NH2* + OH*", "values": "as above"}, {"step": "NH3* → NH2* + H*", "rev-vdW-DF2": [0.54, 1.65, -2.7, -0.1, 1.8], "r²SCAN+rVV10": [0.36, 1.64, -2.7, 0.0, 1.9], "optB88-vdW": [0.57, 1.69, -3.2, -0.4, 1.5], "RPBE": [0.71, 1.77, -4.1, -1.2, 0.9], "bonds_at_the_saddle": "N–H 1.67 Å", "log10_prefactor": 14.4}], "acac*": [{"step": "acac* + O* → CH3C(O)CHC(CH2)O* + OH*", "values": "as above"}, {"step": "acac* + NH3* → Hacac* + NH2*", "rev-vdW-DF2": [0.45, 0.81, 4.6, 5.8, 6.7], "r²SCAN+rVV10": [0.64, 0.97, 2.9, 4.5, 5.6], "optB88-vdW": [0.48, 0.82, 4.5, 5.7, 6.6], "RPBE": [0.3, 0.74, 5.4, 6.5, 7.3], "bonds_at_the_saddle": "N–H 1.46 Å, O–H 1.12 Å", "log10_prefactor": 13.0}, {"step": "acac* → CH3C(O)CHC(CH2)O* + H*", "rev-vdW-DF2": [0.44, 1.16, 1.4, 3.2, 4.5], "r²SCAN+rVV10": [0.18, 1.05, 2.5, 4.1, 5.3], "optB88-vdW": [0.57, 1.29, -0.1, 2.0, 3.5], "RPBE": [0.95, 1.57, -3.0, -0.4, 1.4], "bonds_at_the_saddle": "C–H 1.68 Å", "log10_prefactor": 13.4}]}, "the_precursor_alone": {"about": "One dose and purge of the precursor on the clean face at 400 °C, in rev-vdW-DF2's simulation.", "gases_given_off_less_taken_up_per_nm2": {"CH2CO(g)": 6.4, "Cu(acac)2(g)": -5.8, "Hacac(g)": 5.2, "H2O(g)": 2.4, "CH3CCH(g)": 2.2, "H2(g)": 0.94, "CO(g)": 0.016}, "left_on_each_nm2": {"CH3C(C)O*": 2.9, "CH2CC*": 1.2, "O*": 1.1, "CH3CC*": 0.085, "CH3C(CH)O*": 0.054}, "one_of_its_routes": "Cu(acac)2(g) → Cu(s) + 4/3 Hacac(g) + 2/3 CH3C(C)O* + 2/3 CH2CO(g)", "steps": [{"step": "Cu(acac)2(g) → Cu(acac)2*", "values": "as above"}, {"step": "Cu(acac)2* → Cu(acac)* + acac*", "values": "as above"}, {"step": "Cu(acac)* → Cu* + acac*", "values": "as above"}, {"step": "acac* → CH3C(O)CHC(CH2)O* + H*", "times": "2/3", "values": "as above"}, {"step": "CH3C(O)CHC(CH2)O* → CH3C(CH)O* + CH2CO*", "times": "2/3", "values": "as above"}, {"step": "CH3C(CH)O* → CH3C(C)O* + H*", "times": "2/3", "values": "as above"}, {"step": "acac* + H* → Hacac*", "times": "4/3", "rev-vdW-DF2": [-0.1, 0.94, 4.2, 5.8, 7.0], "r²SCAN+rVV10": [0.28, 1.18, 1.6, 3.7, 5.2], "optB88-vdW": [-0.1, 0.99, 3.6, 5.4, 6.6], "RPBE": [-0.41, 1.01, 3.3, 5.1, 6.4], "bonds_at_the_saddle": "O–H 1.42 Å", "log10_prefactor": 14.1}, {"step": "Hacac* → Hacac(g)", "times": "4/3", "rev-vdW-DF2": [0.58, 0.58, 10.8, 11.7, 12.3], "r²SCAN+rVV10": [0.81, 0.81, 8.3, 9.7, 10.6], "optB88-vdW": [0.73, 0.73, 9.2, 10.4, 11.2], "RPBE": [-0.42, 0.0, 13.0, 13.1, 13.1], "log10_prefactor": 16.8}, {"step": "CH2CO* → CH2CO(g)", "times": "2/3", "values": "as above"}, {"step": "Cu* → Cu(s)", "values": "as above"}]}, "by_thermodynamics": {"about": "Each reactant's most favourable overall reaction by itself or with the film, whatever its rate, among the calculated solids and this network's gases, by rev-vdW-DF2's free energy at 300 °C.", "Cu(acac)2": {"reaction": "Cu(acac)2(g) → Cu(s) + 9/2 C(s) + 2 CO2(g) + 7/2 CH4(g)", "electronic energy, and free energy at 200, 300 and 400 °C with each gas at 1 bar, in eV": {"rev-vdW-DF2": [-3.47, -6.43, -6.98, -7.52], "r²SCAN+rVV10": [-3.21, -6.17, -6.73, -7.27], "optB88-vdW": [-3.44, -6.4, -6.96, -7.5], "RPBE": [-3.61, -6.57, -7.13, -7.67]}, "agreement": "The functionals agree on the sign at 300 °C, where they differ by up to 0.40 eV, or 6% of its mean size."}, "O2": {"reaction": "4 Cu(s) + O2(g) → 2 Cu2O(s)", "electronic energy, and free energy at 200, 300 and 400 °C with each gas at 1 bar, in eV": {"rev-vdW-DF2": [-2.82, -2.08, -1.93, -1.79], "r²SCAN+rVV10": [-2.95, -2.21, -2.06, -1.92], "optB88-vdW": [-3.21, -2.47, -2.33, -2.18], "RPBE": [-1.99, -1.24, -1.1, -0.95]}, "agreement": "The functionals agree on the sign at 300 °C, where they differ by up to 1.23 eV, or 66% of its mean size."}, "NH3": {"reaction": "NH3(g) → 3/2 H2(g) + 1/2 N2(g)", "electronic energy, and free energy at 200, 300 and 400 °C with each gas at 1 bar, in eV": {"rev-vdW-DF2": [0.84, -0.01, -0.12, -0.24], "r²SCAN+rVV10": [0.99, 0.14, 0.03, -0.09], "optB88-vdW": [0.77, -0.08, -0.19, -0.31], "RPBE": [0.8, -0.05, -0.16, -0.28]}, "agreement": "The functionals disagree on the sign at 300 °C, where they differ by up to 0.22 eV, or 176% of its mean size."}}, "decomposition_in_the_gas": {"method": "Single points in Gaussian bases in our DFT code, on PBE0-D3(BJ) structures, for the single steps that a search with the learned potential OrbMol-v2 found likeliest. Saddles have transition-state theory's rates, and bonds that break without one a ceiling, from rejoining at every collision. The rates are for 10 Pa of the vapour in 100 Pa of N2, and are forward ones alone, so less is lost where the products rejoin. Surfaces, chains and routes of several steps aren't counted, and can be far faster. Against 5 measured rates of silanes' and aluminium alkyls' eliminations at high pressure, the rates were off by a mean factor of 18.1 in ωB97M-V, 19.8 in PBE0-D3(BJ) and 86.0 in r²SCAN-D4. As free-energy barriers, in ωB97M-V, 8 differences between them of over 0.2 eV (0.68 on average) were 29% off, and 100% had the right sign. So ωB97M-V missed our pass mark (tenfold, with differences under 50% off and 85% right in sign). No transition metal's rate was checked, nor the slowing at low pressure. These rates aren't in the simulation.", "Cu(acac)2": {"fastest_at_400_°C": "Cu(acac)2 → Cu(acac) + acac", "log10 of a ceiling on the calculated channels' forward rate per second at 200, 300 and 400 °C": {"ωB97M-V": [-11.2, -6.0, -2.1], "PBE0-D3(BJ)": [-11.6, -6.8, -3.0], "r²SCAN-D4": [-8.2, -4.2, -1.4], "ωB97M(2)": [-9.2, -4.1, -0.4]}}, "O2": {"fastest_at_400_°C": "O2 → 2 O", "log10 of a ceiling on the calculated channels' forward rate per second at 200, 300 and 400 °C": {"ωB97M-V": [-48.3, -38.7, -32.0], "PBE0-D3(BJ)": [-49.1, -39.4, -32.5], "r²SCAN-D4": [-51.4, -41.2, -34.1], "ωB97M(2)": [-47.9, -38.4, -31.7], "CCSD(T)": [-45.8, -36.6, -30.2]}}, "NH3": {"fastest_at_400_°C": "NH3 → NH2 + H", "log10 of a ceiling on the calculated channels' forward rate per second at 200, 300 and 400 °C": {"ωB97M-V": [-38.2, -29.6, -23.6], "PBE0-D3(BJ)": [-36.8, -28.6, -22.7], "r²SCAN-D4": [-36.3, -28.1, -22.3], "ωB97M(2)": [-38.4, -29.8, -23.8], "CCSD(T)": [-37.9, -29.4, -23.5]}}}}, "simulated_growth": {"about": "Simulated every 25 °C. Growth is the metal's atoms a nm² in the last cycle, and counts from 0.15. It's unlimited, as in chemical vapour deposition, if it's over 30 or if a dose of the precursor by itself still deposits over a quarter as much after 200 to 1,900 s of it, on the shared steps, which lack any traps or routes that this cycle's add. That deposit may then still be changing, by tenfold or more. What one reactant deposits otherwise is named at about that share, and etching is a net loss of the metal. Such rates assume an endless supply of gas. Self-limited growth needn't be saturated, since the cycle may clear the residues that stop a reactant by itself. A window is where growth is self-limited, the metal's share of the deposit is within 9 at.% of the film's, the precursor doesn't go on depositing with its residues, and no foreign solid is named. One is named only if it's favoured at the end of every dose (in unlimited growth, of the precursor's), among the elements and the incomplete set of compounds, nearly all binary, that were calculated. The face also has to hold over one atom a nm² of each of its foreign elements, even if only in whole ligands, so a solid may be favoured within a window too. Of several, the one that gains most for each of its atoms is named, though another may be more stable. Wherever growth passed those tests as self-limited, up to five cycles were also run with the precursor's dose 100 times as long, and likewise with that of any co-reactant with Al or Zn. The precursor's part of a deposit is its metal, and that co-reactant's is all the rest. Unless that part was then under 4.5 atoms a nm², or under 7.5 times the usual growth, whole runs followed with the dose 10 and 100 times as long, and one that swings gives its mean. A rise from one length to the next is steep if each usual dose's length adds over 0.15 atoms a nm², and over a quarter of the usual growth. Growth doesn't count as self-limited where that part passes 45 atoms a nm² (80 for the precursor on a metal, with a co-reactant of Si or B, or with one of Al or Zn where the precursor alone deposits under 0.15) with or after a steep rise, even if it then levels off. Where the hundredfold dose gave under 45, but over 13.5 and over 22.5 times the usual growth, a dose 1,000 times as long was run too, which counts only if its own rise is steep. All those runs start from the clean face, which a longer dose can poison sooner, so a rise can be missed. The amounts are given up to 400 °C, and not for the further runs. All four functionals put every checked deposition from a halide, a carbonyl or RuO4 too far uphill, by about half of its enthalpy's mean size, so a lack of growth, or etching, may be false even where they agree.", "doubt": "At 275 to 325 °C in rev-vdW-DF2; 300 to 350 °C in r²SCAN+rVV10; 300 to 350 °C in optB88-vdW the deposit rises in step with the precursor's dose, though the precursor alone deposits almost nothing. That run has only the shared steps, and may crowd the precursor's own O, N or Si differently, so either result may be false. As the precursor lands, a ligand already lets go of much of its hold on the metal, so its binding includes that, and its first barriers aren't those of the whole molecule. Whether a search finds such a form is partly chance, and can make similar precursors' binding differ by over 2 eV. The precursor's carbon has no sink in the model's main runs, so any that stays shuts the face, and limits the growth by assumption. A lack of deposition by the precursor alone, or a window's upper end, is therefore no sign that it's stable. In the other limit, if its carbon can also become graphite with no barrier, which may be too easy, the precursor alone first goes on depositing at 450 °C in rev-vdW-DF2. Only bare C atoms and chains become graphite, so any other fragments can jam the face, and delay that by over 100 K. Near or below the simulated amounts of CN*, NH* and O*, DFT's layers rebuild the face or react, so their saturation is unsure, and a real face may go on reacting.", "rev-vdW-DF2": {"°C": [100, 150, 200, 250, 300, 350, 400], "Cu in a cycle": [1.4, 1.6, 0.18, 0.15, 1.6, 66, 490], "Cu from the precursor alone, with no sink for its carbon": [0, 0.023, 0, 0, 0, 0.013, 0], "Cu from the precursor alone, if its residues can form solids, and its carbon graphite, with no barrier": [0, 0.023, 0, 0, 0, 0.013, 0], "atoms a nm² in a cycle with longer doses of Cu(acac)2": {"250 °C, where a longer dose's amounts are still changing": {"times as long": [1, 10, 100, 1000], "Cu": [0.15, 0.21, 25, 320]}, "275 °C": {"times as long": [1, 10, 100], "Cu": [0.28, 5.7, 140]}, "300 °C": {"times as long": [1, 10, 100], "Cu": [1.6, 50, 580]}, "325 °C": {"times as long": [1, 10, 100], "Cu": [16, 200, 2000]}}, "still_changing_in_the_last_cycle": "200 to 250 °C", "earlier_cycles_that_did_grow_where_the_last_doesn't,_if_ten_or_more": {"225 °C": 56}, "C left in broken ligands by its first dose": [0.7, 4.1, 11, 17, 17, 14, 13], "at_50_°C_where_the_cycles_give_no_growth": {"left_on_each_nm2": {"NH*": 5.8, "CH3C(O)O*": 3.0, "O*": 2.0, "CuO(acac)*": 1.1}, "most_limiting_step": "2 NH* → NHNH*, in the dose and purge of O2. Its barrier on the bare face is 1.63 eV. Made ten times faster both ways, it raises the growth a few cycles later from 0.00096 to 0.0048, the most of 33 tried that pile up no residue. Over the last 20 of 200 more cycles the mean growth is 0.0046 with that haste, and 0.0012 without."}}, "r²SCAN+rVV10": {"outcomes": {"50 to 75 °C": "no growth of Cu, with solid C favoured", "100 °C": "self-limited growth, with solid C favoured", "125 to 200 °C": "self-limited growth", "225 °C": "self-limited growth, with solid C favoured", "250 °C": "self-limited growth", "275 °C": "growth; the deposit rises steeply with a longer dose of Cu(acac)2, to several layers", "300 to 325 °C": "growth, with solid C favoured; the deposit rises steeply with a longer dose of Cu(acac)2, to several layers", "350 °C": "growth; the deposit rises steeply with a longer dose of Cu(acac)2, to several layers", "375 to 650 °C": "unlimited growth, with solid C favoured"}, "°C": [100, 150, 200, 250, 300, 350, 400], "Cu in a cycle": [0.2, 1.6, 1.6, 0.53, 1.9, 13, 100], "Cu from the precursor alone, with no sink for its carbon": [0, 0, 0.015, 0, 0, 0, 0.0055], "Cu from the precursor alone, if its residues can form solids, and its carbon graphite, with no barrier": [0, 0, 0.015, 0, 0, 0, 0.0079], "atoms a nm² in a cycle with longer doses of Cu(acac)2": {"250 °C, where a longer dose's amounts are still changing": {"times as long": [1, 10, 100], "Cu": [0.53, 1.1, 8.8]}, "275 °C": {"times as long": [1, 10, 100, 1000], "Cu": [0.83, 4.1, 33, 320]}, "300 °C": {"times as long": [1, 10, 100], "Cu": [1.9, 13, 120]}, "325 °C": {"times as long": [1, 10, 100], "Cu": [4.5, 41, 410]}, "350 °C": {"times as long": [1, 10, 100], "Cu": [13, 130, 1200]}}, "still_changing_in_the_last_cycle": "225 to 275 °C", "C left in broken ligands by its first dose": [6.8, 13, 16, 13, 17, 17, 16], "at_75_°C_where_the_cycles_give_no_growth": {"left_on_each_nm2": {"NH*": 7.1, "CH3C(O)O*": 6.2, "CH3C(CH)O*": 0.12}, "most_limiting_step": "CH2C(O)O* → CO2* + CH2*, in the dose and purge of O2. Its barrier on the bare face is 1.25 eV. Made ten times faster both ways, it raises the growth a few cycles later from 0.0037 to 0.031, the most of 39 tried that pile up no residue. Over the last 20 of 200 more cycles the mean growth is 0.037 with that haste, and 0.0037 without."}}, "optB88-vdW": {"outcomes": {"50 °C": "no growth of Cu, with solid CuO favoured", "75 °C": "no growth of Cu, with solid C favoured", "100 °C": "self-limited growth, with solid C favoured", "125 to 250 °C": "self-limited growth", "275 to 350 °C": "growth; the deposit rises steeply with a longer dose of Cu(acac)2, to several layers", "375 to 650 °C": "unlimited growth, with solid C favoured"}, "°C": [100, 150, 200, 250, 300, 350, 400], "Cu in a cycle": [1.1, 1.5, 1.7, 0.28, 0.94, 14, 100], "Cu from the precursor alone, with no sink for its carbon": [0, 0.022, 0, 0, 0, 0.019, 0.014], "Cu from the precursor alone, if its residues can form solids, and its carbon graphite, with no barrier": [0, 0.022, 0, 0, 0, 0.022, 0.019], "atoms a nm² in a cycle with longer doses of Cu(acac)2": {"250 °C, where a longer dose's amounts are still changing": {"times as long": [1, 10, 100], "Cu": [0.28, 0.3, 2.1]}, "275 °C, where a longer dose's amounts are still changing": {"times as long": [1, 10, 100, 1000], "Cu": [0.5, 1.1, 16, 180]}, "300 °C": {"times as long": [1, 10, 100], "Cu": [0.94, 5.9, 82]}, "325 °C": {"times as long": [1, 10, 100], "Cu": [3.2, 32, 310]}, "350 °C": {"times as long": [1, 10, 100], "Cu": [14, 110, 1100]}}, "still_changing_in_the_last_cycle": "75 and 225 to 275 °C", "earlier_cycles_that_did_grow_where_the_last_doesn't,_if_ten_or_more": {"75 °C": 12}, "C left in broken ligands by its first dose": [0.034, 0.45, 4.9, 16, 17, 15, 12], "at_75_°C_where_the_cycles_give_no_growth": {"left_on_each_nm2": {"O*": 6.7, "CH3C(O)O*": 5.6, "NH*": 1.9, "CuO(acac)*": 0.22}, "most_limiting_step": "2 OH* → H2O* + O*, in the dose and purge of NH3. Its barrier on the bare face is 0.56 eV. Made ten times faster both ways, it raises the growth a few cycles later from 0.048 to 0.093, the most of 23 tried that pile up no residue. Over the last 20 of 200 more cycles the mean growth is 0.095 with that haste, and 0.052 without."}}, "RPBE": {"outcomes": {"50 to 175 °C": "no growth of Cu, with solid Cu2O favoured", "200 to 650 °C": "no growth of Cu"}, "°C": [100, 150, 200, 250, 300, 350, 400], "Cu in a cycle": [0, 0, 0, 0, 0, 0, 0], "Cu from the precursor alone, with no sink for its carbon": [0, 0, 0, 0, 0, 0, 0], "Cu from the precursor alone, if its residues can form solids, and its carbon graphite, with no barrier": [0, 0, 0, 0, 0, 0, 0], "C left in broken ligands by its first dose": [0, 0, 0, 0, 0, 0, 0], "at_400_°C_where_the_cycles_give_no_growth": {"left_on_each_nm2": {}}}, "rev-vdW-DF2, if every adsorbate crowds every other": {"50 °C": "no growth of Cu, with solid CuO favoured", "75 to 100 °C": "no growth of Cu, with solid Cu3N (which is unstable to its elements at 300 °C, and so stands for an impure film) favoured", "125 to 200 °C": "no growth of Cu", "225 °C": "self-limited growth", "250 to 275 °C": "self-limited growth, with solid C favoured", "300 °C": "self-limited growth", "325 to 350 °C": "growth; the deposit rises steeply with a longer dose of Cu(acac)2, to several layers", "375 to 650 °C": "unlimited growth, with solid C favoured"}}, "one_simulated_cycle": {"about": "Cycle 100 of rev-vdW-DF2's simulation at 250 °C, on each nm². Only the largest amounts are given.", "doses": [{"dose": "Cu(acac)2", "gases_given_off_less_taken_up": {"NH3(g)": 0.83, "CH2CO(g)": 0.3, "CO(g)": 0.29, "Cu(acac)2(g)": -0.15, "NHNH(g)": 0.021, "H2O(g)": 0.014, "HCN(g)": 0.0094}, "left_after_its_purge": {"CN*": 6.7, "NH*": 3.0, "N*": 0.49, "C2*": 0.28}}, {"dose": "O2", "gases_given_off_less_taken_up": {"O2(g)": -5.2, "NHNH(g)": 1.1, "N2(g)": 0.62, "CO2(g)": 0.53, "H2O(g)": 0.41, "CO(g)": 0.076, "NO(g)": 0.0052}, "left_after_its_purge": {"O*": 8.9, "CN*": 6.8}}, {"dose": "NH3", "gases_given_off_less_taken_up": {"H2O(g)": 8.9, "NH3(g)": -8.5, "NHNH(g)": 1.9, "N2(g)": 0.22}, "left_after_its_purge": {"CN*": 6.7, "NH*": 4.1, "N*": 0.28}}]}, "simulated_window_up_to_400_°C": {"rev-vdW-DF2": "125 to 200 °C", "r²SCAN+rVV10": "125 to 200 and 250 °C", "optB88-vdW": "125 to 250 °C", "RPBE": "none", "agreement": "The functionals disagree on whether there is one.", "rev-vdW-DF2, if every adsorbate crowds every other": "225 and 300 °C", "what the precursor's own deposition leaves of each window if its carbon can also become graphite with no barrier": {"rev-vdW-DF2": "125 to 200 °C", "r²SCAN+rVV10": "125 to 200 and 250 °C", "optB88-vdW": "125 to 250 °C"}, "solids_within_a_cycle": "At 250 °C rev-vdW-DF2 favours solid C after Cu(acac)2, by 1.32 eV an atom; and CuO after O2, by 0.36 eV an atom. The model keeps such atoms on top, for another dose to remove, so a real film may be less pure, or that solid.", "self-limited growth, without the window's other conditions": {"rev-vdW-DF2": "75 to 200 °C", "r²SCAN+rVV10": "100 to 250 °C", "optB88-vdW": "100 to 250 °C", "RPBE": "none"}}}